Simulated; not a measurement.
{"formula": "Ga7AlSb8", "space_group": "F-43m", "property": "surface energy and band edges", "of": {"face": "(3 1 1)", "terminations": ["half a plane of Sb, with 4 Ga at 0.46 Å beneath it as cut", "half a plane of Sb, with Ga3Al at 1.39 Å beneath it as cut"]}, "method": {"name": "r²SCAN+rVV10 on a slab", "program": "dft"}, "notes": ["The cut leaves half of one plane on each side, and a face that ends in a whole plane can have very different values.", "The cut breaks 9.7 Ga–Sb (2.64 to 2.65 Å) bonds per nm², for the two new faces together.", "The slab's two sides differ, so its energy and stress are their means, and any pair of numbers is in the order of the terminations.", "The slab is bare and stoichiometric. A learned potential (PET-OMat) chose its cut.", "The values leave out spin–orbit coupling.", "The remaining notes are on the crystal's structure and ground state.", "Without spin–orbit coupling, a narrow gap in r²SCAN+rVV10 of a compound of Sb, Te, Hg or Tl can be too wide as well as too narrow.", "With spin–orbit coupling a gap in r²SCAN+rVV10 is usually too narrow, so it needn't be nearer the real one than the gap without."], "caution": "Some of these results are doubtful; see the notes after them.", "structure": {"cell": {"a": 12.222}, "sites": [["Ga", "4a", 0, 0, 0], ["Ga", "24g", 0.0002, 0.25, 0.25], ["Al", "4b", 0.5, 0.5, 0.5], ["Sb", "16e", 0.3746, 0.3746, 0.3746], ["Sb", "16e", 0.875, 0.875, 0.875]], "relaxed_in": "r²SCAN+rVV10", "starting_structure": "an ordered model of a disordered alloy, made by putting other elements into a structure from the Materials Project or the Crystallography Open Database and relaxing it with the learned potential PET-OMat", "slab": {"atoms": 80, "thickness_A": 18.4, "surface_cell": {"a": 8.64, "b": 14.97, "gamma": 106.8}}}, "values": {"mean_surface_energy_J_per_m2": null, "ionisation_energy_eV": null, "electron_affinity_eV": null}, "ground_state": {"method": "r²SCAN+rVV10", "program": "dft", "energy_above_hull_meV_per_atom": 1, "magnetic_order": "none"}, "notes_on_the_results": {"notes": ["As cut, the slab has an electric field inside, from a polar cut or from charge that passes between its sides, and it wasn't relaxed. Another termination of this face needn't have one. Such a field tilts a slab's levels, and makes its energy depend on its thickness. So its figures are unreliable, and none is given as a value."], "on_the_method": {"known_error": "None applies, since it gives no value."}}, "run_times": {"this_property": ["The learned potential PET-OMat, first guess at the structure, which DFT may not use (16 atoms): 10 s on 4 vCPUs (AMD EPYC).", "The learned potential PET-OMat, screening and relaxations of candidate slabs, 4 runs (at most 128 atoms): from 62 s (1 face) to 3.8 min (7 faces) on 16 vCPUs (AMD EPYC), summing to 7.8 min.", "r²SCAN+rVV10 single point, 14 runs: from 15 s (32 atoms, 16 k-points, cell with vacuum) to 6.0 min (80 atoms, 28 k-points, cell with vacuum) on 16 vCPUs (AMD EPYC), summing to 27 min.", "r²SCAN+rVV10 single point, 5 runs: from 22 s (32 atoms, 4 k-points, cell with vacuum) to 2.7 min (16 atoms, 80 k-points) on 4 vCPUs, summing to 6.0 min.", "r²SCAN+rVV10 relaxation in a fixed cell, 4 runs (cell with vacuum): from 26 s (32 atoms, 9 k-points, 5 steps) to 1.7 min (80 atoms, 6 k-points, 5 steps) on 16 vCPUs, summing to 3.5 min.", "r²SCAN+rVV10 single point with band energies, 2 runs (cell with vacuum): 49 s (48 atoms, 16 k-points, bands at 11 k-points) and 3.7 min (80 atoms, 12 k-points, bands at 14 k-points) on 16 vCPUs (AMD EPYC).", "r²SCAN+rVV10 single point with band energies (16 atoms, 4×4×4 k-mesh, bands at 1 k-point): 14 s on 4 vCPUs (AMD EPYC).", "HSE06 single point with band energies (16 atoms, 4×4×4 k-mesh, bands at 1 k-point): 1.8 min on 16 vCPUs (AMD EPYC).", "HSE06 single point, 2 runs (4 k-points, cell with vacuum): 10 min (32 atoms) and 2.1 h (48 atoms) on 16 vCPUs.", "Together these used 49 vCPU-hours.", "These runs were for 5 cuts of its faces together."]}}